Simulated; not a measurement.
{"formula": "RbAuSiH6", "space_group": "P1", "property": "refractive index and optical absorption", "method": {"name": "r²SCAN by independent particles, moved to HSE06's gap, without excitons, local fields, phonons or spin–orbit coupling", "program": "dft", "known_error": "In our tests on 54 crystals with direct gaps over 1.2 eV, it missed the refractive index measured below the gap by 3% on average, while Abbe numbers were about a quarter too high, and absorption near the edge was often only half the measured."}, "notes": ["If p, d or f levels of Au form a band edge, spin–orbit coupling mixes them, which can shrink the spread between polarisations.", "Coordinates of k are in the reciprocal axes of the conventional cell.", "The remaining notes are on the crystal's structure and ground state.", "The gap in r²SCAN is typically 20 to 30% too narrow, by our tests.", "With spin–orbit coupling a gap in r²SCAN is usually too narrow, so it needn't be nearer the real one than the gap without."], "caution": "Some of these results are doubtful; see the notes after them.", "values": {"refractive_index_at_long_wavelengths": 1.79, "electronic_permittivity": 3.22, "refractive_index_at_589_nm": 1.84, "refractive_index_at_589_nm_by_polarisation": {"at 33° from a": 1.81, "at 12° from b": 1.83, "at 54° from c": 1.88}, "birefringence_at_long_wavelengths": 0.072, "birefringence_at_589_nm": 0.075, "abbe_number": 22, "onset_of_direct_absorption_at_1_per_μm_eV": 4.95, "onset_above_band_gap_eV": 0.07, "onset_of_direct_absorption_at_10_per_μm_eV": 5.09, "direct_absorption_at_589_nm_per_μm": 0, "efficiency_of_an_ideal_solar_cell_0.5_μm_thick_by_direct_absorption_percent": 0.0}, "structure": {"cell": {"a": 4.567, "b": 4.848, "c": 6.838, "alpha": 76.48, "beta": 73.83, "gamma": 85.25}, "sites": [["Rb", "1a", 0, 0, 0], ["Au", "1a", 0.3476, 0.3443, 0.2581], ["Si", "1a", 0.7303, 0.623, 0.6208], ["H", "1a", 0.0133, 0.5903, 0.6909], ["H", "1a", 0.125, 0.1191, 0.4466], ["H", "1a", 0.5705, 0.5656, 0.064], ["H", "1a", 0.5572, 0.3568, 0.7136], ["H", "1a", 0.5466, 0.8624, 0.6959], ["H", "1a", 0.7971, 0.6762, 0.3921]], "relaxed_in": "r²SCAN", "starting_structure": "a calculated one from the Alexandria database"}, "ground_state": {"method": "r²SCAN", "program": "dft", "energy_above_hull_meV_per_atom": 46, "magnetic_order": "none"}, "notes_on_the_results": {"notes": ["Every transition is moved up by 0.55 eV, which makes the least direct gap 4.94 eV, as in HSE06. The band gap in HSE06 is 4.88 eV, and without phonons nothing is absorbed between the two.", "The transition across r²SCAN's least direct gap, at a point near k = (0.41, 0.06, 0.17), is allowed: its Kane energy 2|p|²/m is 1.09 eV, as a mean over polarisations.", "Some polarisation reaches 1 per μm at 4.94 eV, and at 5.03 eV all of them do, a spread of 0.09 eV. The first polarisation lies at 25° from a and the last at 33° from c, 89° apart.", "Up to 12 eV, the mean ε₂, smoothed by 0.1 eV, has peaks of 4.7 at 5.5 eV, 5.3 at 6.5 eV, 3.8 at 8.6 eV and 2.9 at 9.8 eV.", "Spin–orbit coupling, which is left out, narrows the least direct gap by 0.13 eV, and may move the onsets by as much.", "The onsets share the error of HSE06's gap. In our tests on crystals other than halides to which it gave 4 to 6 eV, HSE06 missed 14 measured band gaps by 0.4 eV on average, nearly always too narrow, and 28 edges of absorption by as much, either way."]}, "run_times": {"this_property": ["HSE06 single point with band energies (9 atoms, 40 k-points, bands at 10 k-points): 6 s on 16 vCPUs (AMD EPYC).", "r²SCAN single point with independent-particle optics (9 atoms, 120 k-points, 30-point k-mesh for the optics, 49 bands, k·p interpolation between the k-points): 43 s on 4 vCPUs (Intel Xeon).", "r²SCAN single point with independent-particle optics (9 atoms, 120 k-points, 1 k-point for the optics, 17 empty bands): 24 s on 4 vCPUs (Intel Xeon).", "Together these used 6.1 vCPU-minutes."]}}